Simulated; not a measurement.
{"formula": "Fr2TlTaO4", "space_group": "Imm2", "property": "relaxed structure and formation energy", "method": {"name": "r²SCAN+rVV10", "program": "our DFT code", "known_error": "On compounds with a large volume per atom in our tests, it missed measured formation enthalpies by 0.06 eV per atom and volumes by 1.7% on average."}, "notes": ["A learned potential took the relaxation's first steps, and DFT finished it. No distortion of lower symmetry was looked for, except any that an order of spins or orbitals brings, so the crystal may be unstable against one.", "The values with spin–orbit coupling rest on a further run, with no atom moved. All the others leave it out. In our tests on six compounds, our DFT code and VASP differed by 0.01 eV per atom on average in the coupling's effect on the formation energy.", "The hull is built from a list of measured and predicted phases of these elements, in the same method. Most of those were relaxed by a learned potential and then loosely by DFT, which in a few left the potential's cell as it was.", "A label such as O1 counts that element's sites, in the structure's order.", "Our list of phases has no other structure of this formula, so none was compared.", "Nearly all the compounds of Fr from which the hull is built are copies of like elements' compounds, so a missing competing phase is likelier than usual.", "Francium has no stable isotope, so this crystal is radioactive.", "In a wide-gap oxide of Ti, V, Nb, Ta, Mo or W, the gap in r²SCAN+rVV10 is typically 0 to 15% below the measured edge of absorption, by our tests.", "With spin–orbit coupling a gap in r²SCAN+rVV10 is usually too narrow, so it needn't be nearer the real one than the gap without."], "structure": {"cell": {"a": 6.377, "b": 8.866, "c": 6.967}, "sites": [["Fr", "4d", 0, 0.2501, 0], ["Tl", "2a", 0, 0, 0.4621], ["Ta", "2b", 0, 0.5, 0.5599], ["O", "4c", 0.2608, 0, 0.2141], ["O", "4d", 0, 0.3269, 0.4134]], "relaxed_in": "r²SCAN+rVV10", "before_relaxation": {"source": "a guess, made by putting other elements into another crystal's structure, with its cell estimated from like compounds, by learned potentials and a fit to DFT's volumes", "space_group": "Imm2", "cell": {"a": 6.465, "b": 9.021, "c": 7.013}, "sites": [["Fr", "4d", 0, 0.2487, 0], ["Tl", "2a", 0, 0, 0.4616], ["Ta", "2b", 0, 0.5, 0.5565], ["O", "4c", 0.261, 0, 0.213], ["O", "4d", 0, 0.3267, 0.4096]]}}, "values": {"formation_energy_eV_per_atom": -2.219, "energy_above_hull_meV_per_atom": 19, "band_gap_eV": 3.94, "gap_is_direct": false, "least_direct_gap_eV": 4.33, "density_g_per_cm3": 7.55, "volume_Å3_per_atom": 24.62, "magnetic_order": "none", "formation_energy_with_spin_orbit_eV_per_atom": -2.202, "band_gap_with_spin_orbit_eV": 3.82, "least_direct_gap_with_spin_orbit_eV": 4.18, "dimensions_of_bonding": 3, "is_polar": true, "nearest_neighbours_Å": {"Ta–O": 1.84, "Tl–O": 2.4, "Fr–O": 2.96}, "neighbours": {"Fr": "7 O at 2.96 to 3.35 Å [1 more O at 4.14 Å]", "Tl": "4 O (2 at 2.40 and 2 at 2.92 Å, the nearest two 88° apart) [TlO₄, all to one side, with angles of 85, 88 and 167°]", "Ta": "4 O (2 at 1.84 and 2 at 1.87 Å) [TaO₄ tetrahedron]", "O1": "1 Ta at 1.87 Å, 1 Tl at 2.40 Å (Ta–O–Tl 169°) and 4 Fr (2 at 3.15 and 2 at 3.35 Å)", "O2": "1 Ta at 1.84 Å, 1 Tl at 2.92 Å and 3 Fr (1 at 2.96 and 2 at 3.32 Å)"}, "shortest_distances_of_other_pairs_Å": {"Fr–Ta": 3.78, "Fr–Tl": 3.89}, "lowest_mixture_of_other_formulas": [{"formula": "Fr8Ta6O19", "space_group": "I4/m", "share_of_atoms": 0.412, "formation_energy_eV_per_atom": -2.773, "structure_is_by_analogy": true}, {"formula": "Fr3TaO4", "space_group": "Pnma", "share_of_atoms": 0.4, "formation_energy_eV_per_atom": -2.415, "structure_is_by_analogy": true}, {"formula": "Tl2O", "space_group": "R-3m", "share_of_atoms": 0.188, "formation_energy_eV_per_atom": -0.68, "structure_is_from": "the Materials Project"}], "energy_above_that_mixture_meV_per_atom": 19}, "notes_on_the_results": {"notes": ["Through its 4 O, Tl shares corners with 4 Ta. Through its 4 O, Ta shares corners with 4 Tl. That count leaves out Fr.", "The formation energy is relative to bcc Fr (a calculated form, as the solid has never been made), hcp Tl, bcc Ta and O₂ molecules.", "The relaxed crystal is itself among the listed phases, one built by analogy with a form of Cs₂TlTaO₄.", "No moments survive from a start with parallel spins.", "The band gap is indirect, from the zone-boundary point k = (0.5, 0.5, 0.5) to a point near k = (0.3, 0, 0.18). The least direct gap lies at a point near k = (0.39, 0.17, 0.22). Here k is in the reciprocal axes of the conventional cell."]}, "run_times": {"relaxation_and_ground_state": ["The learned potential PET-MAD, first guess at the structure, which DFT may not use (8 atoms): 13 s on 4 vCPUs (AMD EPYC).", "Our DFT code, r²SCAN+rVV10 single point, 3 runs (8 atoms): from 14 s (3×3×3 k-mesh) to 41 s (48 k-points, spin-polarised) on 4 vCPUs, summing to 77 s.", "Our DFT code, r²SCAN+rVV10 relaxation (8 atoms, 48 k-points, 6 steps): 77 s on 4 vCPUs (AMD EPYC).", "Our DFT code, r²SCAN+rVV10 single point with band energies, 3 runs (8 atoms, 48 k-points): from 21 s (bands at 34 k-points) to 27 s (bands at 72 k-points) on 4 vCPUs (AMD EPYC), summing to 71 s.", "Our DFT code, r²SCAN+rVV10+SOC single point with band energies, 2 runs (8 atoms, 3×3×3 k-mesh): 13 s (bands at 13 k-points) and 78 s (with a search for the band edges over many further k-points) on 16 vCPUs (AMD EPYC).", "Together these used 40 vCPU-minutes."]}}